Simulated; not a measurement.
{"formula": "Sr3Co2IrO9", "space_group": "C2", "property": "orbital make-up of the electronic states", "method": {"name": "r²SCAN+U (U = 2.3 eV on Co), with Löwdin's projections of the states", "program": "our DFT code", "known_error": "In our tests on eleven compounds of Cr to Ni, VASP's U, which acts on other orbitals than our DFT code's, gave the d states 1 to 9 points more of the valence edge, in one made the lowest empty state another band's, and moved the d states' centre up by up to 0.4 eV and the anion's p down by up to 0.6 in the five where those were compared, while another choice of orbitals often changes a share by 10 to 60% of itself."}, "notes": ["Our DFT code projects the states on free atoms' orbitals, made orthogonal by Löwdin's method, and our own script averages over energy, so counts and shares are approximate.", "A shell's centre is the mean energy of the middle 80% of its filled states, over all its element's atoms, and its marks are the means around their 10% and 90% points. Its count includes its share of the bonds, so a formally empty shell has one too.", "What a shell has below the lowest energy that is counted, as in the 2s bands of N, O and F, is left out, so its count can be short.", "Energies are from the valence-band top, and states are counted down to −12 eV. A shell may have gaps between its marks, so its centre is a mean and needn't be a level. Weight in a distant band can pull a mark far out, and the centre too.", "The U lowers the filled states of the shell that it acts on and raises the empty ones, so these figures depend on its size.", "The shares of the highest filled and the lowest empty state are means over any states that are degenerate with them. Those within 0.3 eV can differ, since a flatter band nearby can outweigh that state.", "The rest of the states lies in shells that aren't named, such as most elements' outer s, or in no orbital, as between the atoms. Most metals' empty p shells aren't projected on, so their neighbours' counts and shares take in part of that weight.", "The empty d shell of Sr is projected on for the shares, and not for the counts.", "The d shell of Sr is wide enough to take in part of the neighbours' states, so its weight in the filled states can be too high.", "These states are calculated without spin–orbit coupling, which would split Ir 5d.", "The remaining notes are on the crystal's structure and ground state.", "The magnetic orders were compared without spin–orbit coupling, which is strong on Ir, and can change which is lowest.", "r²SCAN+U can choose the wrong magnetic order, or give one to a crystal that really has none.", "With a U, an order of the d orbitals can distort a crystal far more than it really does."], "caution": "The crystal's structure or ground state is in some doubt; see the notes after the results.", "structure": {"cell": {"a": 9.669, "b": 5.518, "c": 6.781, "beta": 90.81}, "sites": [["Sr", "2a", 0, 0, 0], ["Sr", "4c", 0.1659, 0.4996, 0.3285], ["Co", "4c", 0.1666, 0.5018, 0.8509], ["Ir", "2b", 0, 0.0023, 0.5], ["O", "2a", 0, 0.4862, 0], ["O", "4c", 0.0831, 0.7583, 0.6638], ["O", "4c", 0.0864, 0.2526, 0.6593], ["O", "4c", 0.1597, 0.9996, 0.3349], ["O", "4c", 0.2464, 0.232, 0.0024]], "relaxed_in": "r²SCAN+U (U = 2.3 eV on Co)", "starting_structure": "a calculated one from the Alexandria database"}, "values": {"filled_shells": {"Co 3d": {"electrons_per_atom": 6.8, "centre_eV": -4.7, "lower_mark_eV": -6.9, "upper_mark_eV": -1.1}, "Ir 5d": {"electrons_per_atom": 6.0, "centre_eV": -5.12, "lower_mark_eV": -7.1, "upper_mark_eV": -0.4}, "O 2p": {"electrons_per_atom": 5.1, "centre_eV": -2.75, "lower_mark_eV": -6.1, "upper_mark_eV": -0.7}}, "shares_within_0.3_eV_of_the_valence_band_top_percent": {"O 2p": 60, "Ir 5d": 31, "Co 3d": 4, "Sr 4d": 3, "the rest": 2}, "shares_within_0.3_eV_of_the_conduction_band_bottom_percent": {"Ir 5d": 42, "O 2p": 40, "Co 3d": 11, "Sr 4d": 4, "the rest": 3}, "shares_of_the_highest_filled_state_percent": {"O 2p": 61, "Ir 5d": 32, "Co 3d": 4, "Sr 4d": 3, "the rest": 1}, "shares_of_the_lowest_empty_state_percent": {"Ir 5d": 45, "O 2p": 37, "Co 3d": 11, "Sr 4d": 4, "the rest": 3}}, "ground_state": {"method": "r²SCAN+U", "program": "our DFT code", "energy_above_hull_meV_per_atom": 20, "magnetic_order": "antiferromagnetic", "kind_of_order_is_decided_in_this_method": false}, "notes_on_the_results": {"notes": ["The remaining notes are on the crystal's structure and ground state.", "The crystal's relaxation began in space group P-3m1 with 15 atoms in the primitive cell, and didn't keep that symmetry.", "The electrons with a U may settle in several states, and this is the lowest that a search found in this cell.", "The crystal has moments on Ir, which has no U, and in our tests on such compounds the gap in r²SCAN+U was typically a third of HSE06's."]}, "run_times": {"this_property": ["Our DFT code, r²SCAN+U single point with density of states, 2 runs (30 atoms, 108 k-points, 576-point k-mesh for the density of states, spin-polarised): 4.2 min each on 16 vCPUs (AMD EPYC).", "Of these, the runs added for the analysis of the shells (methods run: r²SCAN+U) used 66 vCPU-minutes.", "Of these, the runs added for the analysis of the band edges (methods run: r²SCAN+U) used 68 vCPU-minutes.", "A calculation may also rest on runs that weren't added for it."]}}